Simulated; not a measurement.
{"series": "The ions of MoOₙMeCl, in the gas", "what_changes": "the number of O ligands, n", "about": "These values are gathered from the members' own records, and the series may have further members that aren't given here. A pair of members is compared in the methods that have both. The methods disagree on it if two put it in opposite orders, each by more than any stated margin, and it's otherwise too close to tell if one is within that margin. Signs are counted likewise. A percentage is null where the mean size is within the margin. Agreement between methods doesn't show that they're right.", "quantities": [{"quantity": "the vertical ionisation energy, in eV", "methods_and_checks": ["Single points in PySCF, in a triple-zeta basis with diffuse functions (quadruple zeta for CCSD(T)), on ωB97X-D3(BJ) structures, with a shared spin–orbit shift and, unless the value is vertical, zero-point energy. A member may never have been made. The check that follows covers only the members that are marked as within it. On 24 measured vertical ionisation energies of transition metals' compounds (d⁰ and d¹⁰ halides and oxides, metallocenes and two carbonyls), ωB97M-V is off by a mean of 0.22 eV (2.3%), which passes the limit of 5% that was set beforehand, as do its trends."], "members": [{"member": "MoMeCl", "ωB97M-V": 8.1, "PBE0-D3(BJ)": 8.17, "r²SCAN-D4": 8.24, "B2GP-PLYP-D3(BJ)": 8.16, "CCSD(T)": 8.23}, {"member": "Mo(O)MeCl", "ωB97M-V": 9.23, "PBE0-D3(BJ)": 9.2, "r²SCAN-D4": 9.04, "B2GP-PLYP-D3(BJ)": 9.12, "CCSD(T)": 9.22}, {"member": "MoO2MeCl", "note": "In the reference determinant of B2GP-PLYP-D3(BJ), MoO2MeCl⁺ at the neutral's structure is a mixture of spins (⟨S²⟩ is 1.04, against 0.75 for a pure doublet), which makes B2GP-PLYP-D3(BJ) less sure.", "ωB97M-V": 11.48, "PBE0-D3(BJ)": 11.27, "r²SCAN-D4": 11.06, "B2GP-PLYP-D3(BJ)": 11.86, "CCSD(T)": 11.37}], "agreement": {"margin": 0.05, "all methods": {"on_each_member's_sign": {"agree": 3, "disagree": 0}, "on_each_pair's_order": {"agree": 3, "disagree": 0}}, "PBE0-D3(BJ) against ωB97M-V": {"on_each_member's_sign": {"agree": 3, "disagree": 0}, "on_each_pair's_order": {"agree": 3, "disagree": 0}, "mean_difference": -0.0567, "mean_absolute_difference_as_percent_of_the_mean_size": 1.1, "mean_absolute_difference_in_changes_between_members_as_percent_of_their_mean_size": 8.3}, "r²SCAN-D4 against ωB97M-V": {"on_each_member's_sign": {"agree": 3, "disagree": 0}, "on_each_pair's_order": {"agree": 3, "disagree": 0}, "mean_difference": -0.157, "mean_absolute_difference_as_percent_of_the_mean_size": 2.6, "mean_absolute_difference_in_changes_between_members_as_percent_of_their_mean_size": 16.6}, "B2GP-PLYP-D3(BJ) against ωB97M-V": {"on_each_member's_sign": {"agree": 3, "disagree": 0}, "on_each_pair's_order": {"agree": 3, "disagree": 0}, "mean_difference": 0.11, "mean_absolute_difference_as_percent_of_the_mean_size": 1.9, "mean_absolute_difference_in_changes_between_members_as_percent_of_their_mean_size": 14.5}, "CCSD(T) against ωB97M-V": {"on_each_member's_sign": {"agree": 3, "disagree": 0}, "on_each_pair's_order": {"agree": 3, "disagree": 0}, "mean_difference": 0.00333, "mean_absolute_difference_as_percent_of_the_mean_size": 0.9, "mean_absolute_difference_in_changes_between_members_as_percent_of_their_mean_size": 7.1}}}, {"quantity": "the adiabatic ionisation energy, in eV", "methods_and_checks": ["Single points in PySCF, in a triple-zeta basis with diffuse functions (quadruple zeta for CCSD(T)), on ωB97X-D3(BJ) structures, with a shared spin–orbit shift and, unless the value is vertical, zero-point energy. A member may never have been made. Each ion has the lowest form that any start reached. Other isomers weren't searched for, and may lie lower. The check that follows covers only the members that are marked as within it. On 23 measured adiabatic ionisation energies of transition metals' compounds (small oxides, carbonyls, Cp compounds and three monofluorides), ωB97M-V is off by a mean of 0.22 eV (2.9%), which passes the limit of 5% that was set beforehand, as do its trends."], "members": [{"member": "MoMeCl", "ωB97M-V": 7.97, "PBE0-D3(BJ)": 8.02, "r²SCAN-D4": 8.08, "B2GP-PLYP-D3(BJ)": 8.01, "CCSD(T)": 8.09}, {"member": "Mo(O)MeCl", "ωB97M-V": 8.47, "PBE0-D3(BJ)": 8.38, "r²SCAN-D4": 8.2, "B2GP-PLYP-D3(BJ)": 8.22, "CCSD(T)": 8.39}, {"member": "MoO2MeCl", "note": "MoO2MeCl⁺ has 1 new O–C contact at a bonding distance (1.45 Å). So this value isn't comparable with an intact ion's.", "ωB97M-V": 9.28, "PBE0-D3(BJ)": 9.28, "r²SCAN-D4": 9.44, "B2GP-PLYP-D3(BJ)": 9.55, "CCSD(T)": 9.52}], "agreement": {"margin": 0.05, "all methods": {"on_each_member's_sign": {"agree": 3, "disagree": 0}, "on_each_pair's_order": {"agree": 3, "disagree": 0}}, "PBE0-D3(BJ) against ωB97M-V": {"on_each_member's_sign": {"agree": 3, "disagree": 0}, "on_each_pair's_order": {"agree": 3, "disagree": 0}, "mean_difference": -0.0133, "mean_absolute_difference_as_percent_of_the_mean_size": 0.5, "mean_absolute_difference_in_changes_between_members_as_percent_of_their_mean_size": 10.7}, "r²SCAN-D4 against ωB97M-V": {"on_each_member's_sign": {"agree": 3, "disagree": 0}, "on_each_pair's_order": {"agree": 3, "disagree": 0}, "mean_difference": 0.0, "mean_absolute_difference_as_percent_of_the_mean_size": 2.1, "mean_absolute_difference_in_changes_between_members_as_percent_of_their_mean_size": 32.8}, "B2GP-PLYP-D3(BJ) against ωB97M-V": {"on_each_member's_sign": {"agree": 3, "disagree": 0}, "on_each_pair's_order": {"agree": 3, "disagree": 0}, "mean_difference": 0.02, "mean_absolute_difference_as_percent_of_the_mean_size": 2.2, "mean_absolute_difference_in_changes_between_members_as_percent_of_their_mean_size": 39.7}, "CCSD(T) against ωB97M-V": {"on_each_member's_sign": {"agree": 3, "disagree": 0}, "on_each_pair's_order": {"agree": 3, "disagree": 0}, "mean_difference": 0.0933, "mean_absolute_difference_as_percent_of_the_mean_size": 1.7, "mean_absolute_difference_in_changes_between_members_as_percent_of_their_mean_size": 24.4}}}, {"quantity": "the adiabatic electron affinity, in eV", "methods_and_checks": ["Single points in PySCF, in a triple-zeta basis with diffuse functions (quadruple zeta for CCSD(T)), on ωB97X-D3(BJ) structures, with a shared spin–orbit shift and, unless the value is vertical, zero-point energy. A member may never have been made. Each ion has the lowest form that any start reached. Other isomers weren't searched for, and may lie lower. The check that follows covers only the members that are marked as within it. On 36 measured adiabatic electron affinities of transition metals' compounds (mostly oxides and carbonyls, with only two halides), ωB97M-V is off by a mean of 0.20 eV (9.8%), which passes the limit of 12% that was set beforehand, as do its trends."], "members": [{"member": "MoMeCl", "ωB97M-V": 1.48, "PBE0-D3(BJ)": 1.48, "r²SCAN-D4": 1.42, "B2GP-PLYP-D3(BJ)": 1.47, "CCSD(T)": 1.6}, {"member": "Mo(O)MeCl", "ωB97M-V": 1.64, "PBE0-D3(BJ)": 1.41, "r²SCAN-D4": 1.38, "B2GP-PLYP-D3(BJ)": 1.55, "CCSD(T)": 1.63}, {"member": "MoO2MeCl", "ωB97M-V": 2.29, "PBE0-D3(BJ)": 2.12, "r²SCAN-D4": 1.97, "B2GP-PLYP-D3(BJ)": 1.93, "CCSD(T)": 2.11}], "agreement": {"margin": 0.05, "all methods": {"on_each_member's_sign": {"agree": 3, "disagree": 0}, "on_each_pair's_order": {"agree": 2, "disagree": 1}}, "PBE0-D3(BJ) against ωB97M-V": {"on_each_member's_sign": {"agree": 3, "disagree": 0}, "on_each_pair's_order": {"agree": 2, "disagree": 1}, "mean_difference": -0.133, "mean_absolute_difference_as_percent_of_the_mean_size": 7.4, "mean_absolute_difference_in_changes_between_members_as_percent_of_their_mean_size": 28.4}, "r²SCAN-D4 against ωB97M-V": {"on_each_member's_sign": {"agree": 3, "disagree": 0}, "on_each_pair's_order": {"agree": 2, "disagree": 0, "too_close_to_tell": 1}, "mean_difference": -0.213, "mean_absolute_difference_as_percent_of_the_mean_size": 11.8, "mean_absolute_difference_in_changes_between_members_as_percent_of_their_mean_size": 32.1}, "B2GP-PLYP-D3(BJ) against ωB97M-V": {"on_each_member's_sign": {"agree": 3, "disagree": 0}, "on_each_pair's_order": {"agree": 3, "disagree": 0}, "mean_difference": -0.153, "mean_absolute_difference_as_percent_of_the_mean_size": 8.5, "mean_absolute_difference_in_changes_between_members_as_percent_of_their_mean_size": 43.2}, "CCSD(T) against ωB97M-V": {"on_each_member's_sign": {"agree": 3, "disagree": 0}, "on_each_pair's_order": {"agree": 2, "disagree": 0, "too_close_to_tell": 1}, "mean_difference": -0.0233, "mean_absolute_difference_as_percent_of_the_mean_size": 5.7, "mean_absolute_difference_in_changes_between_members_as_percent_of_their_mean_size": 37.0}}}, {"quantity": "the peak of the total cross section for ionisation by electrons, in Å²", "methods_and_checks": ["The binary-encounter-Bethe (BEB) model, on PySCF's Hartree–Fock orbitals with its threshold moved to DFT's ionisation energy, or on G₀W₀'s levels from ωB97X-D3(BJ). Both have core potentials beyond Ne. On 1 measured peak cross section of a transition metal's compound, BEB on Hartree–Fock's levels is off by 0.30 Å² (2.0%), but that is too few to judge."], "members": [{"member": "MoMeCl", "BEB on Hartree–Fock's levels": 11.6, "BEB on G₀W₀'s levels": 13.4}, {"member": "Mo(O)MeCl", "BEB on Hartree–Fock's levels": 11.3, "BEB on G₀W₀'s levels": 13.2}, {"member": "MoO2MeCl", "BEB on Hartree–Fock's levels": 11.6, "BEB on G₀W₀'s levels": 13.6}], "agreement": {"BEB on G₀W₀'s levels against BEB on Hartree–Fock's levels": {"on_each_member's_sign": {"agree": 3, "disagree": 0}, "on_each_pair's_order": {"agree": 2, "disagree": 0, "too_close_to_tell": 1}, "mean_difference": 1.9, "mean_absolute_difference_as_percent_of_the_mean_size": 16.5, "mean_absolute_difference_in_changes_between_members_as_percent_of_their_mean_size": 66.7}}}, {"quantity": "the mean static electronic polarisability, in Å³", "methods_and_checks": ["ωB97M-V without its VV10 term, in PySCF, with all electrons in x2c-TZVPPall and diffuse functions. The polarisability is the electronic part alone, from the dipole in small static fields. The check that follows covers only the members that are marked as within it. On 16 measured polarisabilities (of hydrides, halides, three metallocenes and OsO4), ωB97M-V is off by a mean of 0.31 Å³ (3.6%), which passes the limit of 6% that was set beforehand, as do its trends."], "members": [{"member": "MoMeCl", "ωB97M-V": 11.5}, {"member": "Mo(O)MeCl", "ωB97M-V": 10.5}, {"member": "MoO2MeCl", "ωB97M-V": 10.6}]}]}